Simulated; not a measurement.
{"formula": "Ca2RuB10", "space_group": "Pbam", "property": "orbital make-up of the electronic states", "method": {"name": "r²SCAN, with Löwdin's projections of the states", "program": "our DFT code", "known_error": "In our tests on 61 crystals, our DFT code and VASP agreed within 0.05 eV on a centre and 1 point on a share nine times in ten, but another choice of orbitals often changes a share by 10 to 60% of itself, and typically moves a centre by 0.1 eV, or by 0.3 for an early metal's d and 0.7 for a metal's p."}, "notes": ["Our DFT code projects the states on free atoms' orbitals, made orthogonal by Löwdin's method, and our own script averages over energy, so counts and shares are approximate.", "A shell's centre is the mean energy of the middle 80% of its filled states, over all its element's atoms, and its marks are the means around their 10% and 90% points. Its count includes its share of the bonds, so a formally empty shell has one too.", "Energies are from the Fermi level, and states are counted down to −12 eV, or −17 for B 2p. A shell may have gaps between its marks, so its centre is a mean and needn't be a level. Weight in a distant band can pull a mark far out, and the centre too.", "Densities of states are of both spins, and are converged to about 5%, except beside narrow peaks and in dips. Those at the Fermi level are averaged over about 0.1 eV, so beside a steep edge they take in its tail.", "The rest of the states lies in shells that aren't named, such as most elements' outer s, or in no orbital, as between the atoms. Most metals' empty p shells aren't projected on, so their neighbours' counts and shares take in part of that weight.", "The empty d shell of Ca is projected on for the shares, and not for the counts.", "The d shell of Ca is wide enough to take in part of the neighbours' states, so its weight at the Fermi level can be too high.", "The remaining notes are on the crystal's structure and ground state.", "r²SCAN can give a metal moments that are too large, or that the real one lacks, and can choose the wrong order."], "caution": "The crystal's structure or ground state is in some doubt; see the notes after the results.", "structure": {"cell": {"a": 5.698, "b": 11.454, "c": 4.191}, "sites": [["Ca", "4g", 0.2055, 0.3633, 0], ["Ru", "2b", 0, 0, 0.5], ["B", "4h", 0.0524, 0.1913, 0.5], ["B", "4h", 0.1178, 0.5445, 0.5], ["B", "4h", 0.1415, 0.698, 0.5], ["B", "8i", 0.2169, 0.119, 0.1982]], "relaxed_in": "r²SCAN", "starting_structure": "a calculated one from the Alexandria database"}, "values": {"filled_shells": {"Ru 4d": {"electrons_per_atom": 7.1, "centre_eV": -2.14, "lower_mark_eV": -5.4, "upper_mark_eV": -0.5}, "B 2p": {"electrons_per_atom": 2.6, "centre_eV": -4.08, "lower_mark_eV": -9.8, "upper_mark_eV": -0.8}}, "states_at_the_fermi_level_per_eV_per_atom": 0.22, "mean_states_per_eV_per_atom_in_ranges_from_the_fermi_level": {"−1.5 to 0 eV": 0.43, "−0.3 to 0 eV": 0.28, "0 to 0.3 eV": 0.17, "0 to 1.5 eV": 0.11}, "shares_at_the_fermi_level_percent": {"B 2p": 63, "Ru 4d": 23, "Ca 3d": 8, "the rest": 6}, "states_at_the_fermi_level_per_eV_per_atom_of_its_element": {"Ca 3d": 0.11, "Ru 4d": 0.64, "B 2p": 0.18}}, "ground_state": {"method": "r²SCAN", "program": "our DFT code", "energy_above_hull_meV_per_atom": 104, "magnetic_order": "antiferromagnetic"}, "notes_on_the_results": {"notes": ["Within 1.5 eV of the Fermi level the density of states, per eV and atom and averaged over about 0.1 eV, is highest (0.54) at −0.45 eV. It stays above half of that from −2.53 to −0.08 eV, which reaches beyond those 1.5 eV. Within 1.5 eV of the Fermi level it is lowest (0.052) at +1.20 eV.", "The remaining notes are on the crystal's structure and ground state.", "The ground state leaves out spin–orbit coupling, which is strong on Ru, and can change or remove the moments, and with them the order and any gap."]}, "run_times": {"this_property": ["Our DFT code, r²SCAN single point with density of states, 2 runs (52 atoms, 108 k-points, 600-point k-mesh for the density of states, spin-polarised): 5.3 to 5.6 min each on 16 vCPUs (AMD EPYC).", "Of these, the runs added for the analysis of the shells (methods run: r²SCAN) used 85 vCPU-minutes.", "Of these, the runs added for the analysis of the Fermi level (methods run: r²SCAN) used 89 vCPU-minutes.", "A calculation may also rest on runs that weren't added for it."]}}